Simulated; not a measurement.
{"material": "amorphous Si₈₈Al₁₂ oxynitride with 85% N", "family": "silicate glasses and oxynitrides", "design": {"base": "Si", "second": "Al", "second_percent": 12, "third": null, "third_percent": 0, "fourth": null, "fourth_percent": 0, "nitrogen": 85}, "nominal_atomic_percent": {"Al": 5.08, "N": 49.0, "O": 8.65, "Si": 37.27}, "method": "The learned potential PET-MAD-S 1.6 cooled 6 melts of about 98 atoms (starting temperature 3500 to 4300 K) at 77 to 95 K/ps, with its pressure corrected to DFT's, to 45% of their starting temperature, and then to 300 K in a few ps. r²SCAN+rVV10 then relaxed each glass's atoms and volume at 0 K. Springs kept the hot anions from pairing. So fast a quench leaves more disorder than a real glass has, and the composition may really crystallise or unmix. VASP then calculated the cells in r²SCAN+rVV10 at one k-point, without spin. A cell counts as relaxed if no force is over 0.15 eV/Å. A learned potential proposes how the ions follow a strain or a field, and directions in which it slides are pinned. That can leave one cell's modulus a fifth too high. The moduli are Voigt's averages, an upper bound. Neighbours are counted within 1.32 times the cation's usual distance to its three nearest anions, and their means are over the cations. The mean bond length averages each kind of bond's median. The formation energy is from the elements' crystals and molecules, whose runs had their own cutoff and k-meshes, with no correction. The electrons' responses are plain r²SCAN's. The spectrum is of independent electrons on a finer mesh, with the empty bands raised by HSE06's shift. Tauc's line is fitted where α is 30,000 to 200,000 per cm, and no gap is given where it ends well below the cells' lowest transitions. The index is at 633 nm, from ε∞ in a finite field, with that spectrum's dispersion.", "check_against_measurements": {"summary": "Against measurements on dense films and bulk glasses of oxides and oxynitrides, this method's mean error, and its root-mean-square error in a change, were: density 1% low and 5% (45 cases); Young's modulus 18% low and 21% (29 cases); index 1% high and 3% (34 cases); dielectric constant κ 3% low and 37% (76 cases); Tauc gap 13% low and 23% (31 cases, and 1 with no value). Over amorphous materials of all sorts, they were 1% high and 2% for 50 bond lengths, and 1% high and 13% for 53 coordination numbers. No formation energy or thermal conductivity was compared.", "properties": {"density": {"bar": "met", "least_change_taken_as_resolved": "12%"}, "Young's modulus": {"bar": "missed, with an error in a change of 21% (23% among films), against a bar of 11% and 64% for predicting no change", "least_change_taken_as_resolved": "26%"}, "refractive index": {"bar": "missed, with an error in a change of 4.1% among films, against a bar of 3.5% and 19% for predicting no change", "least_change_taken_as_resolved": "7%"}, "dielectric constant κ": {"bar": "missed, with an error in a change of 37% (45% among films), against a bar of 15% and 90% for predicting no change", "least_change_taken_as_resolved": "45%"}, "Tauc gap": {"bar": "missed, with an error in a change of 23%, against a bar of 9% and 39% for predicting no change", "least_change_taken_as_resolved": "26%"}, "mean bond length": {"bar": "missed, with an error in a change of 2.7% among films, against a bar of 2% and 22% for predicting no change", "least_change_taken_as_resolved": "4%"}, "mean coordination number": {"bar": "missed, with an error in a change of 13% (15% among films), against a bar of 10% and 69% for predicting no change", "least_change_taken_as_resolved": "17%"}}}, "density_g_per_cm3": {"mean": 3.025, "standard_error": 0.014, "cells": 6}, "youngs_modulus_gpa": {"mean": 240.524, "standard_error": 4.767, "cells": 6}, "refractive_index": {"mean": 1.977, "standard_error": 0.01, "cells": 4}, "static_dielectric_constant": {"mean": 8.325, "standard_error": 0.226, "cells": 4}, "tauc_gap_ev": {"mean": 4.803, "standard_error": 0.08, "cells": 4}, "mean_coordination": {"mean": 4.04, "standard_error": 0.016, "cells": 6}, "mean_bond_length_angstrom": {"mean": 1.743, "standard_error": 0.002, "cells": 6}, "formation_energy_ev_per_atom": {"mean": -1.366, "standard_error": 0.01, "cells": 6}, "reuss_lower_bound_on_youngs_modulus_gpa": 234.845, "neighbours": {"Al": {"N": {"number": 3.733, "median_distance_angstrom": 1.877}, "O": {"number": 0.5, "median_distance_angstrom": 1.871}}, "N": {"Al": {"number": 0.389, "median_distance_angstrom": 1.877}, "Si": {"number": 2.715, "median_distance_angstrom": 1.734}}, "O": {"Al": {"number": 0.294, "median_distance_angstrom": 1.871}, "Si": {"number": 1.902, "median_distance_angstrom": 1.647}}, "Si": {"N": {"number": 3.571, "median_distance_angstrom": 1.734}, "O": {"number": 0.443, "median_distance_angstrom": 1.647}}}, "spectrum": {"note": "Near and below the gap it includes the defect states that so fast a quench leaves.", "photon_energy_ev": [3.8, 4.3, 4.8, 5.3, 5.8, 6.3, 6.8, 7.3, 7.8], "epsilon_2": [0.003, 0.004, 0.042, 0.169, 0.476, 0.809, 1.362, 2.001, 2.621]}, "notes_on_the_results": {"remarks": ["HSE06's highest filled and lowest empty levels at Γ, which may be a defect's, lie 4.37, 4.62, 4.25, 3.88 eV apart in the cells. It puts the six levels on each side of the gap 0.91 eV further apart, on average, than r²SCAN does.", "Tauc's line is fitted to the cells' mean r²SCAN spectrum of independent electrons, raised by that much, where α is 30,000 to 200,000 cm⁻¹. α first reaches 10,000 cm⁻¹ at 5.10 eV and 100,000 cm⁻¹ at 6.25 eV.", "The cells' own indices are 1.974, 1.951, 1.993, 1.990, and those cells' mean density is 3.035 g/cm³."]}, "run_times": ["melt and quench on the learned potential PET-MAD-S 1.6 (with VASP's single points, to correct its pressure), 6 runs (97 to 99 atoms): 3,211 to 5,155 s each on 4 vCPUs (AMD EPYC, Intel Xeon).", "r²SCAN+rVV10 relaxation in VASP, 6 runs (97 to 99 atoms): 229 to 474 s each on 16 vCPUs (AMD EPYC, Intel Xeon).", "r²SCAN response to a field in VASP, 4 runs (97 to 99 atoms): 628 to 1,047 s each on 16 vCPUs (AMD EPYC).", "r²SCAN+rVV10 force constants in VASP, 4 runs (97 to 99 atoms): 467 to 912 s each on 16 vCPUs (AMD EPYC, Intel Xeon).", "r²SCAN+rVV10 elastic constants in VASP, 6 runs (97 to 99 atoms): 535 to 851 s each on 16 vCPUs (AMD EPYC, Intel Xeon).", "HSE06 levels in VASP, 4 runs (97 to 99 atoms): 86 to 167 s each on 16 vCPUs (AMD EPYC, Intel Xeon).", "r²SCAN optical spectrum in VASP, 4 runs (97 to 99 atoms): 332 to 501 s each on 16 vCPUs (AMD EPYC)."]}